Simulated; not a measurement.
{"formula": "ScAl2B6", "space_group": "P6/mmm", "property": "relaxed structure and formation energy", "method": {"name": "r²SCAN", "program": "dft", "known_error": "On alloys and other crystals with few anions or none in our tests, it missed measured formation enthalpies by 0.05 eV per atom and volumes by 1.5% on average. Its competing phases and elements may have used any of our builds. Put on one zero, their energies agreed within 0.13 meV per atom in nine of ten, but about one magnetic run in fifty ended in another state."}, "notes": ["A learned potential took the relaxation's first steps, and DFT finished it. No distortion of lower symmetry was looked for, except any that an order of spins or orbitals brings, so the crystal may be unstable against one.", "The hull is built from a list of measured and predicted phases of these elements, in the same method. Most of those were relaxed by a learned potential and then loosely by DFT, which in a few left the potential's cell as it was.", "In our tests the cohesive energies of 22 transition metals missed by 0.4 eV per atom on average, and a compound carries its elements' errors in proportion.", "The states at the Fermi level are averaged over about 0.1 eV.", "The formation energy is relative to hcp Sc (ferromagnetic in r²SCAN, unlike the real metal; the moments lower that metal by about 40 meV per Sc atom), fcc Al and α-rhombohedral B.", "Our list of phases has no other structure of this formula, so none was compared."], "values": {"formation_energy_eV_per_atom": -0.34, "energy_above_hull_meV_per_atom": 38, "cohesive_energy_eV_per_atom": 5.71, "band_gap_eV": 0.0, "states_at_fermi_level_per_eV_per_atom": 0.18, "unenhanced_sommerfeld_coefficient_mJ_per_K2_per_mol_of_atoms": 0.42, "density_g_per_cm3": 3.38, "volume_Å3_per_atom": 8.95, "magnetic_order": "none", "dimensions_of_bonding": 3, "is_polar": false, "nearest_neighbours_Å": {"B–B": 1.73, "Al–B": 2.42, "Sc–B": 2.44}, "neighbours": {"Sc": "12 B at 2.44 Å, 6 Al at 3.04 Å and 2 Sc at 3.36 Å", "Al": "12 B at 2.42 Å, 3 Sc at 3.04 Å and 3 Al at 3.04 Å", "B": "3 B (1 at 1.73 and 2 at 1.77 Å), 4 Al at 2.42 Å and 2 Sc at 2.44 Å"}, "lowest_mixture_of_other_formulas": [{"formula": "Sc2AlB6", "space_group": "Pbam", "share_of_atoms": 0.5, "formation_energy_eV_per_atom": -0.693, "structure_is_from": "OQMD"}, {"formula": "Al23B50", "space_group": "P-1", "share_of_atoms": 0.487, "formation_energy_eV_per_atom": -0.065, "structure_is_from": "the Materials Project"}, {"formula": "Al", "share_of_atoms": 0.013}], "energy_above_that_mixture_meV_per_atom": 38}, "structure": {"cell": {"a": 5.263, "c": 3.357}, "sites": [["Sc", "1a", 0, 0, 0], ["Al", "2c", "1/3", "2/3", 0], ["B", "6k", 0.3355, 0, 0.5]], "relaxed_in": "r²SCAN", "before_relaxation": {"source": "a calculated one from the Alexandria database", "space_group": "P6/mmm", "cell": {"a": 5.271, "c": 3.377}, "sites": [["Sc", "1a", 0, 0, 0], ["Al", "2c", "1/3", "2/3", 0], ["B", "6k", 0.3353, 0, 0.5]]}}, "notes_on_the_results": {"notes": ["The relaxed crystal is itself among the listed phases, one from Alexandria.", "No lower state came from starting with parallel or opposed spins."]}, "run_times": {"relaxation_and_ground_state": ["The learned potential PET-MAD, first guess at the structure, which DFT may not use (9 atoms): 12 s on 4 vCPUs (Intel Xeon).", "r²SCAN single point, 11 runs: from 3 s (9 atoms, 588 k-points, light settings) to 20 s (18 atoms, 264 k-points, spin-polarised, light settings) on 4 vCPUs, summing to 1.9 min.", "r²SCAN relaxation, 2 runs (9 atoms, 6 steps): 6 s (539 k-points) and 10 s (1,500 k-points) on 4 vCPUs (AMD EPYC 9R45).", "r²SCAN single point with band energies (9 atoms, 768 k-points, bands at 251 k-points): 10 s on 4 vCPUs (Intel Xeon 6975P-C).", "Together these used 10 vCPU-minutes."]}}